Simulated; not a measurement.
{"material": "amorphous Si₆₅Y₂₇Al₈ oxynitride with 20% N", "nominal_atomic_percent": {"Al": 3.01, "N": 12.48, "O": 49.91, "Si": 24.44, "Y": 10.15}, "how_its_cells_were_made": "The learned potential PET-MAD-S 1.6 cooled 6 melts of about 101 atoms (starting temperature 4000 to 4200 K) at 88 to 92 K/ps, with its pressure corrected to DFT's, to 45% of their starting temperature, and then to 300 K in a few ps. VASP, in r²SCAN+rVV10 without spin, then relaxed each glass's atoms and volume at 0 K. Springs kept the hot anions from pairing. So fast a quench leaves more disorder than a real glass has, and the composition may really crystallise or unmix.", "cell": "Number 3 of 6. One cell's values scatter about the glass's.", "atoms_in_the_cell": {"Al": 3, "N": 13, "O": 50, "Si": 25, "Y": 10}, "structure": {"method": "A learned potential's quench, last relaxed in r²SCAN+rVV10 by our DFT code.", "cubic_cell_side_angstrom": 10.778, "positions_angstrom": {"Al": [[8.22, 2.58, 6.48], [10.45, 7.46, 9.18], [5.51, 6.47, 1.27]], "N": [[9.23, 10.15, 1.05], [9.33, 1.73, 2.37], [0.19, 5.75, 4.4], [5.15, 1.4, 8.72], [2.39, 5.61, 1.62], [7.37, 0.62, 6.71], [2.81, 1.2, 2.52], [1.56, 2.96, 0.62], [2.9, 10.44, 7.88], [0.29, 0.28, 3.98], [10.01, 1.98, 10.47], [2.6, 9.32, 3.27], [3.94, 8.9, 5.75]], "O": [[6.77, 6.3, 2.46], [0.68, 8.41, 8.05], [10.15, 6.09, 8.07], [0.53, 2.96, 3.86], [9.08, 7.44, 3.77], [5.48, 7.65, 10.75], [5.76, 5.12, 0.16], [6.92, 9.76, 10.57], [4.76, 5.01, 3.25], [8.65, 4.44, 6.54], [8.03, 4.92, 9.29], [7.72, 6.6, 7.43], [4.79, 0.76, 6.16], [6.36, 2.87, 6.65], [2.99, 3.43, 7.39], [4.8, 9.57, 1.55], [7.54, 10.38, 4.09], [3.11, 1.07, 10.44], [6.89, 4.52, 4.52], [4.21, 7.21, 2.38], [7.51, 2.23, 10.25], [0.84, 0.4, 1.04], [2.55, 6.09, 7.9], [1.02, 7.0, 10.22], [9.28, 5.22, 2.31], [1.26, 8.5, 5.47], [5.49, 1.4, 1.68], [0.96, 4.18, 6.19], [4.92, 4.87, 8.0], [0.85, 1.6, 6.84], [4.35, 9.74, 9.82], [2.62, 4.44, 4.12], [6.69, 8.71, 5.96], [5.45, 6.5, 5.66], [2.5, 0.26, 5.22], [9.01, 8.18, 9.85], [3.93, 3.35, 1.49], [8.97, 2.11, 4.9], [9.22, 9.55, 5.81], [9.03, 2.37, 8.01], [4.95, 7.83, 7.95], [10.48, 4.68, 10.66], [4.96, 2.45, 3.97], [2.86, 6.81, 4.39], [8.82, 10.76, 9.19], [3.25, 4.47, 9.98], [6.86, 3.6, 2.08], [0.89, 3.44, 8.74], [2.53, 8.27, 0.79], [0.27, 7.3, 2.06]], "Si": [[7.67, 10.07, 5.75], [6.41, 4.82, 3.01], [3.36, 4.74, 8.36], [8.56, 9.65, 10.38], [3.58, 10.51, 6.32], [1.36, 3.01, 7.28], [0.33, 3.28, 10.25], [4.29, 2.07, 2.56], [5.47, 9.27, 0.1], [10.19, 1.79, 3.83], [10.1, 6.33, 3.09], [1.01, 4.31, 4.53], [2.71, 4.17, 0.75], [3.86, 0.4, 9.1], [8.75, 1.61, 9.37], [2.1, 1.38, 0.93], [3.53, 8.69, 2.03], [8.69, 5.34, 7.88], [3.28, 5.75, 3.19], [5.25, 7.96, 6.35], [1.45, 6.97, 0.99], [5.93, 1.34, 7.19], [1.98, 0.16, 3.65], [10.01, 0.87, 1.05], [2.68, 8.39, 4.71]], "Y": [[8.59, 4.09, 0.64], [9.44, 9.53, 3.28], [0.84, 6.55, 6.47], [5.51, 2.79, 10.59], [4.9, 4.15, 5.61], [7.69, 6.45, 5.25], [7.16, 1.66, 3.28], [2.8, 8.24, 8.85], [6.22, 6.28, 9.04], [0.39, 10.3, 6.54]]}}, "density": {"method": "The volume that VASP's r²SCAN+rVV10 gave after the learned potential's quench.", "known_error": "It was 4% from the measured density (root mean square) in 45 oxide glasses and dense films.", "g_per_cm3": 3.52}, "thermal_conductivity": {"method": "Calculated by the harmonic theory of Allen and Feldman, in r²SCAN+rVV10 without spin, by our plane-wave PAW DFT code. That relaxed the cell's atoms again at its volume, to 0.003 eV/Å, and found its force constants by perturbation theory, at 500 eV and Γ. They were interpolated to 4×4×4 wavevectors, with the long-ranged forces of the Born charges. A mode's diffusivity sums its couplings to the others by the heat flux, and we gave that sum's delta function a Gaussian's standard deviation of 1.4 meV, which is four spacings of the lower half of the modes. The modes have Bose–Einstein statistics, and the structure is frozen at every temperature. Anharmonicity, the long free paths of sound waves, any electrons' heat and a film's interfaces are left out.", "known_error": "It usually reads low, and it failed its check on films. For about 55 bulk oxide glasses at room temperature, it gave a median 0.8 of the measured value, and 0.65 to 1.1 for eight in ten. About a quarter of those were measured as diffusivities, which we multiplied by our own heat capacities. For 19 oxide and nitride films the median was 0.8 too, but that range was 0.5 to 1.6, and it predicted the changes between one laboratory's films no better than assuming none. In–Zn and In–Ga–Zn oxides read 0.45 to 0.75, and no oxide of Hf or Zr could be checked. Other temperatures are nearly unchecked, and the cold values can be much lower still, as Si₃N₄'s was at 100 K.", "cautions": ["Some of these results are doubtful; see the notes after them."], "at_300_k_w_per_m_k": 0.922, "along_x_y_and_z_at_300_k_w_per_m_k": [0.933, 0.879, 0.955], "by_temperature_w_per_m_k": {"100 K": 0.435, "150 K": 0.622, "200 K": 0.755, "250 K": 0.851, "300 K": 0.922, "400 K": 1.02, "500 K": 1.07, "600 K": 1.11}, "notes_on_the_results": {"cautions": ["In this cell, some interpolated modes away from Γ are imaginary, and are left out."]}}, "dielectric_response": {"method": "Perturbation theory in r²SCAN+rVV10 by our DFT code, on a shifted 2×2×2 mesh, with the ions' part from the harmonic modes at Γ. One soft mode can dominate that part in a cell.", "known_error": "These weren't themselves checked against measurements. In 356 oxide cells both constants were a median 2% above those of a method in VASP, whose static constant erred by about 25% against measured oxides. That one was 1.6 to 1.8 times too high for five of nine films with much La or Zr, and only 0.4 to 0.6 of the four highest measured constants, those of Nb₂O₅, SrTa₂O₆, LaLuO₃ and a bismuth borate.", "electronic_dielectric_constant": 3.17, "static_dielectric_constant": 10.7, "mean_born_charges_e": {"Al": 2.86, "N": -2.25, "O": -1.95, "Si": 3.26, "Y": 3.7}}, "run_times": ["r²SCAN+rVV10 relaxation, perturbation theory with a field and Allen–Feldman sums in our DFT code (101 atoms): 403 s on 16 vCPUs (AMD EPYC)."]}